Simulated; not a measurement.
{"formula": "ZrCo2Ni", "space_group": "P4/mmm", "property": "magnetic ground state among collinear orders", "method": {"name": "r²SCAN", "program": "dft", "known_error": "On metals of V to Ni other than oxides and halides in our tests, it told rightly whether a magnet has a net moment or is an antiferromagnet in 82 of 96, made strong magnets' net moments 14% too large on average, and gave moments to 13 of 22 that have no magnetic order. Its competing phases and elements may have used any of our builds. Put on one zero, their energies agreed within 0.13 meV per atom in nine of ten, but about one magnetic run in fifty ended in another state."}, "notes": ["The moments are spins alone, and a site's is that within a sphere whose radius is about 0.4 of its atom's shortest bond.", "Moments that are too large can reverse the polarisation's sign, as they do in iron.", "r²SCAN puts the magnetic metals Cr, Fe and Co too low in energy beside many of their compounds, so one that has been made can seem unstable, most of all where that element is among its competing phases.", "In our tests r²SCAN made most magnetic metals' net moments too large, a few by over half. A weak moment can be several times too large, and even a large one may not be real."], "caution": "Some of these results are doubtful; see the notes after them.", "structure": {"cell": {"a": 3.674, "c": 3.857}, "sites": [["Zr", "1a", 0, 0, 0], ["Co", "2e", 0, 0.5, 0.5], ["Ni", "1c", 0.5, 0.5, 0]], "relaxed_in": "r²SCAN", "starting_structure": "a calculated one from the Alexandria database"}, "values": {"magnetic_order": "ferromagnetic", "kind_of_order_is_decided_in_this_method": true, "net_moment_μB_per_formula_unit": 1.78, "magnetisation_T": 0.4, "site_moments_μB": {"Zr": -0.27, "Co": 1.29, "Ni": -0.05}, "spin_polarisation_at_fermi_level_percent": -88, "list_of_orders": [{"order": "parallel spins", "energy_meV_per_magnetic_atom": 0}, {"order": "spins opposed in none of the Co–Co pairs at 2.59 Å, none at 3.67 Å and half at 3.87 Å", "energy_meV_per_magnetic_atom": 18.1}, {"order": "spins opposed in none of the Co–Co pairs at 2.59 Å, none at 3.67 Å and all at 3.87 Å", "energy_meV_per_magnetic_atom": 42}, {"order": "spins opposed in half of the Co–Co pairs at 2.59 Å, half at 3.67 Å and all at 3.87 Å", "energy_meV_per_magnetic_atom": 102}, {"order": "spins opposed in all of the Co–Co pairs at 2.59 Å, none at 3.67 Å and all at 3.87 Å", "energy_meV_per_magnetic_atom": 217}]}, "ground_state": {"method": "r²SCAN", "program": "dft", "energy_above_hull_meV_per_atom": 125}, "notes_on_the_results": {"notes": ["By their coarse meshes of k-points, the list's energies can be several meV off.", "The polarisation is averaged over about 0.1 eV, and is negative since it favours the minority spin.", "The opposed moments on Zr are too small to count in the order's name, and over 0.5 μB they would make it ferrimagnetic.", "This is the lowest state found from 11 collinear starts. The list's distances and energies, per Co, are from rougher runs with fewer k-points, on the structure relaxed from parallel spins. With the two compared states relaxed and with the full k-points, the best other state of short period (spins opposed in none of the pairs at 2.59 Å, none at 3.67 Å and all at 3.87 Å) lies 40 meV per Co higher. An order that turns over less often, as with two layers up and two down, or unevenly, as with one spin in four, lies closer to parallel spins, at +19.2 meV per Co with the full k-points, but isn't counted as the best other state. The list leaves out further states, from +104 up."]}}